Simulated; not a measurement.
{"formula": "UTiI6", "space_group": "C2/m", "property": "refractive index and optical absorption", "method": {"name": "r²SCAN+U+rVV10 by independent particles, moved to HSE06's gap, without excitons, local fields, phonons or spin–orbit coupling", "program": "dft", "known_error": "We have no test on magnets, and in our tests on 54 other crystals with direct gaps over 1.2 eV, it missed the refractive index measured below the gap by 3% on average."}, "notes": ["Spin–orbit coupling, which is left out, splits a partly filled f shell, and may change the gap and this spectrum markedly.", "HSE06 can hold up moments and open a false gap in a compound that is really a metal, as many with one d electron or a mixed valence are.", "The onsets share the error of HSE06's gap. We have no test on such magnets, and in our tests on four magnetic dioxides of actinides HSE06 missed the measured gap by 0.3 eV on average.", "Coordinates of k are in the reciprocal axes of the conventional cell.", "The remaining notes are on the crystal's structure and ground state.", "A partly filled 5f shell has several states in r²SCAN, and a calculation can end in one that is up to 0.1 eV per atom above the lowest, with another gap and another ranking of the magnetic orders.", "The ground state's moments on uranium are the spins alone, without the orbital moments that spin–orbit coupling brings. The real moments on uranium, and their order, may be quite different, or they may vanish.", "r²SCAN puts the filled 5f levels of uranium too high and the empty ones too low, so the real gap may be much wider than r²SCAN's, as it was by 1.5 to 2 eV in our tests of three dioxides.", "r²SCAN+U+rVV10 can choose the wrong magnetic order, or give one to a crystal that really has none.", "With a U, an order of the d orbitals can distort a crystal far more than it really does."], "caution": "The crystal's structure or ground state is in some doubt; see the notes after the results.", "structure": {"cell": {"a": 7.305, "b": 12.621, "c": 7.111, "beta": 90.17}, "sites": [["U", "2a", 0, 0, 0], ["Ti", "2c", 0, 0, 0.5], ["I", "4i", 0.3248, 0, 0.2635], ["I", "8j", 0.1652, 0.162, 0.7377]], "relaxed_in": "r²SCAN+U+rVV10 (U = 1.4 eV on Ti)", "starting_structure": "a calculated one from the Alexandria database"}, "values": {"refractive_index_at_long_wavelengths": 2.25, "electronic_permittivity": 5.08, "refractive_index_at_589_nm": 1.84, "refractive_index_at_589_nm_by_polarisation": {"at 4° from c": 1.07, "at 30° from b": 2.21, "at 30° from a": 2.22}, "birefringence_at_long_wavelengths": 0.361, "birefringence_at_589_nm": 1.154, "abbe_number": null, "onset_of_direct_absorption_at_1_per_μm_eV": 1.42, "onset_above_band_gap_eV": 0.09, "onset_of_direct_absorption_at_10_per_μm_eV": 1.81, "direct_absorption_at_589_nm_per_μm": 7.3, "efficiency_of_an_ideal_solar_cell_0.5_μm_thick_by_direct_absorption_percent": 26.6}, "ground_state": {"method": "r²SCAN+U+rVV10", "program": "dft", "energy_above_hull_meV_per_atom": 30, "magnetic_order": "ferromagnetic", "kind_of_order_is_decided_in_this_method": false}, "notes_on_the_results": {"notes": ["Every transition is moved up by 0.73 eV, which makes the least direct gap 1.40 eV, as in HSE06. The band gap in HSE06 is 1.33 eV, and without phonons nothing is absorbed between the two.", "The transition across r²SCAN+U+rVV10's least direct gap, at the zone-boundary point k = (0.5, 0.5, 0), is weak: its Kane energy 2|p|²/m is 0.01 eV, as a mean over polarisations. The first transition at that point whose mean Kane energy is 1 eV or more lies 2.80 eV higher.", "Some polarisation reaches 1 per μm at 1.40 eV, and each has done so by 1.80 eV. But they don't all reach it at once until 1.95 eV.", "Up to 8 eV, the mean ε₂, smoothed by 0.1 eV, has peaks of 3.6 at 1.9 eV, 3.2 at 4.1 eV and 5.2 at 5.8 eV.", "Light of 589 nm lies above the direct gap, so the index there is the real part of a complex one, which we haven't tested and which can change fast with the wavelength. The mean index doesn't rise from 656 nm to 486, where it is 2.46 and 2.23, so it has no Abbe number.", "The mean indices, the absorption, its onsets and the efficiency are from n and k averaged over the three principal polarisations, whose permittivities are the eigenvalues of the complex tensor. The electronic permittivity is the mean of those eigenvalues in the static limit, and so needn't be the mean index squared. At 589 nm the three polarisations have indices of 1.07, 2.21 and 2.22, and coefficients 4πk/λ of 21, 0.57 and 0.43 per μm. The onsets that are given for single polarisations are for linear ones, which needn't be these. Where the polarisations differ much, a real film or powder can be far from their mean, depending on its grains' size and orientation. Strong transitions at lower photon energies push at least one polarisation's ε₁ near or below zero there. Local fields and those transitions' lifetimes would move and weaken that resonance, so the values at this wavelength are only rough.", "Sunlight (AM1.5G) offers 35.2 mA/cm² above the band gap of 1.33 eV, of which a film 500 nm thick on a mirror, with no reflection at its front, absorbs 28.1 by direct transitions. With only the radiative loss of a perfect absorber with that gap, a film's efficiency would be 26.6%. That is as uncertain as the absorption near the edge.", "The shift exceeds the gap that it corrects, so the strength of the absorption near the edge is uncertain. Where that absorption is strong, the index is uncertain too, even at long wavelengths. In a magnet one shift for all transitions is crude, and those within an ion's own shell, which colour many such crystals, are missing. Local fields would lower the index and the absorption most for light polarised perpendicular to its chains. With uranium, spin–orbit coupling could lower the edge by anything from almost nothing to about 1.2 eV, and no value from this spectrum is corrected for that. If p, d or f levels of uranium and I form a band edge, spin–orbit coupling mixes them, which can brighten a weak or forbidden transition, though not one that parity forbids, and can shrink the spread between polarisations. r²SCAN+U+rVV10 misplaces the f levels of uranium, so the transitions from or to them are unreliable.", "The remaining notes are on the crystal's structure and ground state.", "The crystal's structure is within 0.1 Å of space group P-31m.", "The crystal's relaxation began in space group P-31m with 8 atoms in the primitive cell, and didn't keep that symmetry.", "The magnetic order is undecided, since the lowest states are too close to rank with confidence."]}, "run_times": {"this_property": ["HSE06 single point with band energies, with its SCF unconverged (8 atoms, 3×3×3 k-mesh, bands at 8 k-points, spin-polarised): 75 s on 16 vCPUs (Intel Xeon).", "HSE06 single point with band energies, 2 runs (8 atoms, 3×3×3 k-mesh, bands at 8 k-points, spin-polarised): 8.4 to 18 min each on 16 vCPUs (AMD EPYC).", "PBEsol+U single point, 2 runs (8 atoms, 8 k-points, spin-polarised): 23 s to 4.2 min each on 4 vCPUs (Intel Xeon).", "PBEsol+U search for the lowest filling of the orbitals (8 atoms, 8 k-points, spin-polarised, light settings): 4.5 min on 4 vCPUs (Intel Xeon).", "r²SCAN+U+rVV10 single point with independent-particle optics, with its SCF unconverged (8 atoms, 120 k-points, 72 empty bands, spin-polarised): 2.1 min on 16 vCPUs (AMD EPYC).", "r²SCAN+U+rVV10 single point with independent-particle optics, 2 runs (8 atoms, 120 k-points, spin-polarised): 4.1 min (1 k-point for the optics, 32 empty bands) and 15 min (72 empty bands, k·p interpolation between the k-points) on 16 vCPUs.", "Together these used 13 vCPU-hours."]}}